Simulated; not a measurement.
{"material": "amorphous SiO₂/largely crystalline HfO₂ with an oxide layer of 75% Be and 25% In", "family": "dipole layers between amorphous silica and largely crystalline hafnia", "design": {"dopant": "In", "codopant": "Be", "share": 75}, "added_cations_1e14_per_cm2": {"Be": 5.44, "In": 1.81}, "method": "Learned potentials made this structure. NEP89 quenched the two films, and PET-MAD relaxed them, and then, with every mass set to 25 u, melted the middle of the stack at 5000 K, held it at 3200 K for 4.5 ps, cooled it to 1400 K in 9 ps and then to 100 K, and relaxed it. r²SCAN at 500 eV (PAW, Γ point, dipole correction) then relaxed it for up to 12 steps, towards 0.12 eV/Å. Atoms tagged 0 stayed where the potentials put them, and those tagged 2 moved as one body. The undoped stacks' and crystalline oxides' values were calculated beforehand in the DFT code, with the same PAW files. A threshold shift is the vacuum step of a blank, which is the same stack with a layer of HfO₂, less this stack's.", "check_against_measurements": "This method missed its check: for six elements, differences between mean shifts were 0.32 V off, where 0.25 was allowed and predicting no change gives 0.44. That supports a large change's direction, and not its size. The other quantities are unchecked. No measured shift was compared for Be. No measured shift was compared for In.", "limits": "There is no silicon channel, gate metal or fixed charge, and the layer was put at the interface by hand. The potentials have no explicit long-range electrostatics. PET-MAD's energies favour large dipoles more than r²SCAN's do, so it probably exaggerates differences between layers. The slab's free faces can set its gap. The melt's height is fixed by an assumed volume for each oxide, which the added thickness mostly repeats.", "note": "This is one small glass. Its step scatters from glass to glass by 0.6 to 1.2 V, depending on the layer, so only the mean of many is a prediction. A state's shares are as the DFT code divides it among the atoms, and another division would give other shares.", "zero_of_the_shifts": "The blank only adds HfO₂ to HfO₂, which should shift nothing, yet its vacuum step lies 0.26 ± 0.05 V from that of the stack with no layer, for an unknown cause. So the zero of these shifts is unsure by about that much, and those from the blank were mostly more negative than the measured ones.", "threshold_shift_of_all_cells_V": {"mean": 0.143, "standard_error": 0.076, "cells": 128, "mean_from_the_stack_with_no_layer": 0.407}, "r2SCAN": {"vacuum_step_hafnia_less_silica_eV": -0.893, "slab_gap_eV": 3.496, "highest_filled_state_shares": {"Si": 0.01, "O": 0.93, "Hf": 0.04, "In": 0.0, "Be": 0.02}, "lowest_empty_state_shares": {"Si": 0.05, "O": 0.49, "Hf": 0.01, "In": 0.44, "Be": 0.02}, "threshold_shift_V": -0.973, "largest_force_left_eV_per_angstrom": 0.233, "dopants": {"Be": {"effective_coordination_number": 3.44, "oxygen_bond_angstrom": 1.575, "share_of_its_oxygens_on_Si": 0.65, "share_of_its_oxygens_on_Hf": 0.41}, "In": {"effective_coordination_number": 4.51, "oxygen_bond_angstrom": 2.107, "share_of_its_oxygens_on_Si": 0.8, "share_of_its_oxygens_on_Hf": 0.1}}, "Si_O_Si_bridges": 40, "oxygens_on_one_Si": 16, "O_O_bonds": 0}, "structure_from_the_learned_potentials": {"cell_angstrom": [10.5, 10.5, 28.0], "elements": "Si O O O O Si O Si O O O O O O O O Si O O O O Si Si O Si Si Si Si O O O O O O O O O Si O O O Si Si O O O Si O Si Si Si Si O O Si O O O O O O O Si Si O O Si Si O Si O O O O O O O Hf O O O O O O Hf Hf Hf Hf Hf Hf Hf O O Hf Hf Hf Hf Hf Hf Hf Hf Hf Hf O O O O O Hf O O O Hf O O Hf O O O O O O O O O O O O O Hf O O Hf O O O O O Hf O O O O O In O O O Be Be Be O Be O In Be Be O O O O", "tags": "00000110011001011111111110001000100000011011111001110100100101001111111022111212111212111222212111111221221221112122111222122212221122221112211211111111111111111", "positions_angstrom": [[9.438, 1.567, 7.384], [3.667, 6.087, 7.544], [10.252, 8.343, 5.764], [7.912, 2.169, 7.537], [0.241, 3.894, 8.665], [9.657, 6.223, 14.093], [5.246, 10.304, 13.147], [0.986, 3.529, 7.292], [6.335, 0.138, 7.299], [5.998, 2.108, 11.976], [5.478, 10.454, 10.621], [3.45, 8.221, 9.067], [4.907, 9.695, 5.407], [1.168, 2.194, 10.736], [9.073, 8.654, 8.263], [6.976, 1.848, 14.578], [1.379, 5.318, 12.245], [7.719, 9.985, 12.11], [0.807, 5.45, 10.749], [2.061, 6.839, 12.637], [2.026, 6.903, 15.381], [6.394, 7.003, 10.764], [8.893, 0.611, 11.964], [0.226, 5.182, 13.389], [10.122, 4.963, 9.737], [6.342, 1.71, 7.654], [2.511, 9.424, 8.477], [1.383, 8.343, 5.967], [10.266, 0.006, 11.201], [2.467, 2.821, 7.414], [5.47, 8.047, 7.347], [5.261, 2.635, 6.838], [8.938, 4.441, 10.759], [9.355, 0.16, 6.603], [1.267, 4.969, 6.618], [10.402, 2.577, 6.528], [9.43, 6.233, 9.004], [3.481, 10.419, 5.819], [10.253, 1.352, 8.778], [1.788, 10.304, 9.631], [5.43, 6.603, 9.531], [2.72, 5.62, 6.297], [4.76, 9.632, 14.535], [3.687, 2.01, 11.009], [5.813, 2.02, 9.209], [5.792, 8.117, 11.812], [2.344, 2.43, 11.855], [7.583, 8.795, 6.018], [6.082, 9.27, 6.483], [6.106, 9.726, 11.924], [2.942, 7.098, 14.095], [9.213, 7.715, 9.544], [2.229, 6.995, 5.533], [1.909, 1.604, 13.154], [9.071, 9.065, 6.674], [2.196, 9.582, 5.248], [2.415, 4.066, 12.187], [1.453, 8.596, 7.573], [3.56, 4.339, 5.63], [7.776, 7.683, 10.302], [3.37, 10.364, 7.459], [10.486, 8.035, 10.427], [4.518, 7.212, 8.356], [3.714, 2.834, 6.317], [8.503, 1.724, 10.907], [7.846, 3.572, 12.71], [6.537, 2.809, 13.334], [5.221, 1.574, 10.659], [3.567, 8.583, 14.081], [0.598, 0.862, 10.037], [2.896, 3.608, 14.832], [3.457, 1.497, 5.388], [0.353, 9.744, 20.725], [3.857, 1.97, 20.933], [0.357, 8.58, 17.027], [0.794, 3.45, 16.831], [9.276, 0.471, 17.806], [7.356, 0.498, 22.314], [5.63, 3.095, 19.191], [7.352, 9.744, 20.727], [5.443, 0.479, 18.279], [6.125, 6.128, 15.802], [2.086, 3.186, 19.197], [5.604, 6.905, 22.745], [7.245, 4.196, 18.555], [3.855, 0.497, 22.313], [8.841, 1.078, 15.553], [7.396, 9.91, 18.495], [1.995, 7.215, 17.364], [2.104, 8.336, 21.21], [9.104, 3.089, 21.229], [9.102, 4.463, 22.699], [2.105, 1.648, 22.749], [9.208, 7.234, 17.38], [5.604, 8.335, 21.209], [0.39, 9.958, 18.491], [2.111, 2.332, 15.983], [5.651, 1.67, 16.604], [5.817, 7.075, 17.413], [3.875, 4.053, 18.624], [3.812, 9.741, 18.557], [7.353, 5.755, 22.324], [3.853, 5.755, 22.323], [3.911, 8.112, 17.277], [9.103, 6.904, 22.745], [5.602, 9.709, 22.676], [4.351, 0.345, 15.543], [2.102, 4.463, 22.698], [5.605, 3.087, 21.23], [7.159, 2.945, 16.994], [9.465, 6.232, 15.674], [0.395, 1.273, 15.393], [0.354, 5.754, 22.323], [4.052, 5.937, 13.902], [3.852, 4.495, 20.744], [0.355, 0.498, 22.313], [7.478, 8.411, 17.075], [5.752, 8.571, 19.063], [10.038, 7.732, 13.664], [0.353, 4.496, 20.743], [5.604, 4.463, 22.698], [7.354, 4.497, 20.743], [2.07, 8.495, 19.087], [0.354, 1.973, 20.934], [9.107, 9.708, 22.678], [2.103, 6.904, 22.743], [2.588, 5.451, 17.992], [3.854, 7.218, 20.928], [0.353, 7.218, 20.926], [9.104, 8.334, 21.21], [7.77, 6.077, 18.108], [9.147, 3.538, 19.045], [2.106, 3.087, 21.229], [9.105, 1.647, 22.751], [7.354, 7.218, 20.927], [7.356, 1.973, 20.935], [8.822, 9.634, 15.121], [3.911, 2.671, 17.099], [0.499, 4.289, 18.563], [5.607, 1.647, 22.752], [2.105, 9.71, 22.678], [0.221, 6.24, 18.209], [9.09, 8.656, 19.07], [3.849, 9.743, 20.725], [6.179, 6.114, 13.83], [0.78, 9.789, 13.79], [5.348, 5.448, 18.407], [2.175, 0.329, 17.962], [10.1, 9.052, 14.466], [8.471, 3.11, 11.359], [7.314, 9.289, 15.713], [6.022, 8.741, 15.026], [7.964, 5.045, 12.074], [6.539, 5.677, 11.672], [0.724, 8.633, 12.131], [0.658, 0.87, 13.818], [3.999, 4.356, 14.172], [7.141, 0.229, 16.512], [9.436, 1.14, 13.405], [5.485, 3.92, 13.871], [8.251, 5.962, 13.34]]}, "structure_after_r2SCAN": {"cell_angstrom": [10.5, 10.5, 28.0], "elements": "Si O O O O Si O Si O O O O O O O O Si O O O O Si Si O Si Si Si Si O O O O O O O O O Si O O O Si Si O O O Si O Si Si Si Si O O Si O O O O O O O Si Si O O Si Si O Si O O O O O O O Hf O O O O O O Hf Hf Hf Hf Hf Hf Hf O O Hf Hf Hf Hf Hf Hf Hf Hf Hf Hf O O O O O Hf O O O Hf O O Hf O O O O O O O O O O O O O Hf O O Hf O O O O O Hf O O O O O In O O O Be Be Be O Be O In Be Be O O O O", "tags": "00000110011001011111111110001000100000011011111001110100100101001111111022111212111212111222212111111221221221112122111222122212221122221112211211111111111111111", "positions_angstrom": [[9.438, 1.567, 7.384], [3.667, 6.087, 7.544], [10.252, 8.343, 5.764], [7.912, 2.169, 7.537], [0.241, 3.894, 8.665], [9.94, 6.087, 13.892], [5.375, 10.239, 13.212], [0.986, 3.529, 7.292], [6.335, 0.138, 7.299], [6.141, 2.078, 11.934], [5.594, 10.387, 10.647], [3.45, 8.221, 9.067], [4.907, 9.695, 5.407], [1.223, 2.098, 10.817], [9.073, 8.654, 8.263], [7.228, 1.638, 14.426], [1.612, 5.277, 12.038], [7.819, 9.93, 12.12], [0.998, 5.492, 10.569], [2.335, 6.756, 12.456], [2.346, 6.542, 15.16], [6.44, 6.961, 10.728], [8.99, 0.543, 11.94], [0.451, 5.044, 13.138], [10.204, 5.004, 9.71], [6.342, 1.71, 7.654], [2.511, 9.424, 8.477], [1.383, 8.343, 5.967], [10.306, -0.087, 11.135], [2.467, 2.821, 7.414], [5.47, 8.047, 7.347], [5.261, 2.635, 6.838], [9.104, 4.412, 10.756], [9.355, 0.16, 6.603], [1.267, 4.969, 6.618], [10.402, 2.577, 6.528], [9.43, 6.233, 9.004], [3.481, 10.419, 5.819], [10.253, 1.352, 8.778], [1.813, 10.298, 9.629], [5.415, 6.593, 9.535], [2.72, 5.62, 6.297], [5.098, 9.34, 14.543], [3.771, 1.829, 11.042], [5.825, 1.974, 9.204], [5.882, 8.057, 11.832], [2.471, 2.388, 11.842], [7.583, 8.795, 6.018], [6.082, 9.27, 6.483], [6.213, 9.67, 11.957], [3.235, 6.932, 13.907], [9.221, 7.715, 9.539], [2.229, 6.995, 5.533], [2.069, 1.708, 13.273], [9.071, 9.065, 6.674], [2.196, 9.582, 5.248], [2.615, 4.016, 11.959], [1.453, 8.596, 7.573], [3.56, 4.339, 5.63], [7.762, 7.722, 10.228], [3.37, 10.364, 7.459], [10.489, 7.98, 10.435], [4.518, 7.212, 8.356], [3.714, 2.834, 6.317], [8.612, 1.684, 10.905], [8.051, 3.543, 12.693], [6.762, 2.724, 13.306], [5.328, 1.502, 10.677], [3.828, 8.417, 14.078], [0.605, 0.836, 10.03], [3.171, 3.795, 14.616], [3.457, 1.497, 5.388], [0.822, 9.196, 20.482], [4.327, 1.422, 20.69], [0.763, 8.184, 16.782], [1.195, 3.291, 16.534], [9.619, 0.005, 17.869], [7.825, -0.05, 22.071], [6.074, 2.502, 18.759], [7.821, 9.196, 20.484], [5.918, -0.025, 18.32], [6.415, 5.772, 15.637], [2.533, 2.709, 18.945], [6.073, 6.357, 22.502], [7.757, 3.716, 18.336], [4.325, -0.051, 22.07], [9.02, 0.971, 15.449], [7.864, 9.442, 18.325], [2.41, 6.769, 17.144], [2.574, 7.788, 20.967], [9.574, 2.541, 20.986], [9.572, 3.915, 22.456], [2.575, 1.1, 22.506], [9.631, 6.822, 17.159], [6.074, 7.787, 20.966], [0.813, 9.497, 18.326], [2.44, 2.292, 15.468], [6.04, 1.29, 16.783], [6.264, 6.575, 17.337], [4.28, 3.6, 18.358], [4.247, 9.25, 18.3], [7.823, 5.207, 22.081], [4.323, 5.207, 22.08], [4.359, 7.599, 17.06], [9.573, 6.356, 22.502], [6.072, 9.161, 22.433], [4.8, -0.21, 15.814], [2.572, 3.915, 22.455], [6.075, 2.539, 20.987], [7.834, 2.39, 16.802], [9.726, 5.842, 15.44], [0.576, 1.138, 15.33], [0.823, 5.206, 22.08], [4.442, 5.912, 13.608], [4.322, 3.947, 20.501], [0.824, -0.05, 22.07], [7.883, 7.99, 16.832], [6.197, 8.034, 18.872], [10.487, 7.588, 13.673], [0.823, 3.948, 20.5], [6.073, 3.915, 22.455], [7.824, 3.949, 20.5], [2.521, 7.964, 18.857], [0.824, 1.425, 20.691], [9.576, 9.16, 22.434], [2.572, 6.356, 22.5], [3.047, 5.03, 17.816], [4.324, 6.67, 20.685], [0.823, 6.67, 20.683], [9.574, 7.786, 20.967], [8.228, 5.585, 17.865], [9.634, 3.068, 18.828], [2.576, 2.539, 20.986], [9.575, 1.099, 22.508], [7.823, 6.67, 20.684], [7.826, 1.425, 20.692], [9.181, 9.466, 15.002], [4.241, 2.342, 16.701], [0.962, 3.87, 18.344], [6.077, 1.099, 22.509], [2.575, 9.162, 22.435], [0.654, 5.813, 17.961], [9.536, 8.107, 18.864], [4.319, 9.195, 20.482], [6.512, 6.36, 13.739], [1.08, 9.748, 13.657], [5.846, 4.917, 18.304], [2.602, -0.164, 17.951], [10.506, 8.925, 14.467], [8.692, 3.07, 11.376], [7.744, 8.984, 15.543], [6.468, 8.429, 14.68], [8.105, 5.008, 11.988], [6.688, 5.629, 11.588], [0.928, 8.569, 12.034], [0.765, 0.789, 13.777], [4.409, 4.394, 14.064], [7.468, -0.14, 16.381], [9.644, 1.065, 13.333], [5.773, 3.817, 13.875], [8.531, 6.055, 13.09]]}, "run_times": ["melt and quench of 2 cells with the learned potential PET-MAD, 64 runs (161 atoms): 4,097 to 6,039 s each on 4 vCPUs (AMD EPYC).", "r²SCAN relaxation, 128 runs (161 atoms): 120 to 942 s each on 16 vCPUs (AMD EPYC, Intel Xeon).", "HSE06 single point, 4 runs (161 atoms): 430 to 622 s each on 16 vCPUs (AMD EPYC)."]}